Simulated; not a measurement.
{"series": "The residual resistivity of NiAl (CsCl type) with V on sites of Al", "what_changes": "their number", "about": "These values are gathered from the members' own records, and the series may have further members that aren't given here. A pair of members is compared in the methods that have both. The methods disagree on it if two put it in opposite orders, each by more than any stated margin, and it's otherwise too close to tell if one is within that margin. Signs are counted likewise. A percentage is null where the mean size is within the margin. Agreement between methods doesn't show that they're right.", "quantities": [{"quantity": "the residual resistivity, in µΩ·cm", "methods_and_checks": ["The Kubo–Greenwood formula on plane-wave DFT in VASP, with our own extrapolation from an added scattering rate η to none, in three random supercells of about 200 sites, with their atoms at rest after relaxations by a learned potential and then PBEsol. The cells' scatter leaves a value unsure by several per cent or more, in all the methods alike, so close members' order is unsure. We didn't calculate whether a crystal would hold so much disorder. We compared about 680 of our results with about 3 defects for each 100 sites, in PBEsol, with the dilute limit by another method and program, which they needn't match exactly. In hosts with ample carriers, about 530 defects with no spin gave a median of 0.99 times that limit, with four fifths between 0.78 and 1.22 times, and all between 0.3 and 2.5. Another 70 weak scatterers, whose limit is under 5 µΩ·cm, gave 0.8 to 2.3 times, and 34 that were run with spin 0.2 to 1.9. In semimetals and other hosts with few carriers, 46 gave 0.1 to 3.3 times. That leaves out the cases that we call unresolved and ten whose guests lay in another place, and no larger amount was compared. The functionals share these errors, so their spread is no bound on them. This method narrowly passed its lab check on crystals. r²SCAN (or PBEsol, for three with moments) was off by a factor of 1.32 on average, where our limit for passing is 1.35, against the measured residual resistivities of 21 crystals with 2 to 26% of vacancies or solutes. It gave 0.6 to 1.3 times the measured value, but 3.5 times for one nitride whose perfect crystal is unstable. It put in the right order all ten pairs that differ only in amount, and whose measured values differ by over 20%. None had interstitials or exchanged atoms, and none was of NiAl, TiN, Ru, Mo, Rh or Ir."], "members": [{"member": "2.8 for each 100 of all its sites, which is 6% of its Al sites", "note": "Its moments began parallel, and its electrons' spins never flip. Unaligned moments or spin–orbit coupling could raise the value. r²SCAN tends to overestimate metals' moments.", "PBEsol": 38.1, "r²SCAN": 33.3, "LDA": 39.3}, {"member": "11.8 for each 100 of all its sites, which is 24% of its Al sites", "note": "Its moments began parallel, and its electrons' spins never flip. Unaligned moments or spin–orbit coupling could raise the value. r²SCAN tends to overestimate metals' moments.", "PBEsol": 117.0, "r²SCAN": 103.0, "LDA": 119.0}], "agreement": {"margin": 2.0, "all methods": {"on_each_member's_sign": {"agree": 2, "disagree": 0}, "on_each_pair's_order": {"agree": 1, "disagree": 0}}, "r²SCAN against PBEsol": {"on_each_member's_sign": {"agree": 2, "disagree": 0}, "on_each_pair's_order": {"agree": 1, "disagree": 0}, "mean_difference": -9.4, "mean_absolute_difference_as_percent_of_the_mean_size": 12.1, "mean_absolute_difference_in_changes_between_members_as_percent_of_their_mean_size": 11.7}, "LDA against PBEsol": {"on_each_member's_sign": {"agree": 2, "disagree": 0}, "on_each_pair's_order": {"agree": 1, "disagree": 0}, "mean_difference": 1.6, "mean_absolute_difference_as_percent_of_the_mean_size": 2.1, "mean_absolute_difference_in_changes_between_members_as_percent_of_their_mean_size": 1.0}}}]}